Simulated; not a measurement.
{"formula": "Sr2Pt2Zn", "space_group": "C2/c", "property": "electric field gradients and quadrupole couplings", "method": {"name": "r²SCAN", "program": "dft", "known_error": "These runs use's own PAW data, which differ from the ground state's."}, "notes": ["The gradients are for atoms at rest. Vzz is the tensor's principal value of largest size. A coupling is the size of eQVzz/h, for the isotope's tabulated quadrupole moment Q (Stone, IAEA, INDC(NDS)-0833, 2021).", "Spin–orbit coupling is left out, which can move the gradients at and beside Pt. In our tests it moved some heavy elements' by next to nothing, and Bi's in Bi₂Se₃ by over half.", "We haven't compared a gradient at Pt with measurement, so the known error doesn't cover it."], "caution": "Some of these results are doubtful; see the notes after them.", "values": {"sites": {"Sr": {"Vzz_1e21_V_per_m2": 8.11, "asymmetry": 0.69, "isotope": "87Sr", "quadrupole_coupling_size_MHz": 59.8, "highest_NQR_line_MHz": 9.57}, "Pt": {"Vzz_1e21_V_per_m2": -32.8, "asymmetry": 0.8, "Vzz_axis": "towards a neighbouring Pt"}, "Zn": {"Vzz_1e21_V_per_m2": -7.34, "asymmetry": 0.37, "isotope": "67Zn", "quadrupole_coupling_size_MHz": 21.7, "highest_NQR_line_MHz": 6.33}}}, "structure": {"cell": {"a": 10.03, "b": 5.901, "c": 8.15, "beta": 102.57}, "sites": [["Sr", "8f", 0.1501, 0.1358, 0.1483], ["Pt", "8f", 0.1312, 0.3647, 0.5073], ["Zn", "4e", 0, 0.6025, 0.25]], "relaxed_in": "r²SCAN", "starting_structure": "a calculated one, made by putting other elements into a structure from the Materials Project or the Crystallography Open Database and relaxing it with the learned potential PET-OMat"}, "ground_state": {"method": "r²SCAN", "program": "dft", "energy_above_hull_meV_per_atom": 0, "magnetic_order": "none"}, "notes_on_the_results": {"notes": ["By Löwdin's projections in the DFT code, Pt's d orbitals hold 9.20 electrons, and dxy + dx²−y² − (dxz + dyz)/2 − dz² is +0.10, with z along the axis of Vzz. These counts move charge from anions to cations, so they compare only between sites with like neighbours, and to about 0.03 electron. A positive imbalance makes Vzz more positive, but uneven p orbitals, which aren't counted, often outweigh it.", "The gradient at Pt is what is left of large parts that cancel.", "At Sr and Zn, a coarser mesh of k-points may change the gradient by up to a quarter, or by 0.04 × 10²¹ V/m² where it is small.", "Where the asymmetry is near 1, Vzz's sign and axis say little."]}, "run_times": {"this_property": ["r²SCAN single point with electric field gradients (10 atoms, 1,680 k-points): 57 s on 16 vCPUs (Intel Xeon).", "r²SCAN single point with electric field gradients on a coarser k-mesh as a check (10 atoms, 810 k-points): 2.6 min on 4 vCPUs (Intel Xeon).", "r²SCAN single point (10 atoms, 405 k-points): 17 s on 16 vCPUs (AMD EPYC).", "Together these used 30 vCPU-minutes."]}}